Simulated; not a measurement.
{"formula": "SbO2F", "space_group": "Cc", "property": "band gap under pressure", "method": {"name": "r²SCAN, from cells of slightly less and more volume with the shape and atoms relaxed, at 0 K", "program": "dft", "known_error": "In our tests of r²SCAN on nine mostly stiff crystals without moments, the gap's dE/d ln V was on average 1.0 eV from the measured one and its dE/dP 7 meV per GPa, though a soft crystal's error per GPa can be many times that."}, "notes": ["The slopes leave out spin–orbit coupling, which can change them.", "The remaining notes are on the crystal's structure and ground state.", "The gap in r²SCAN is typically 20 to 30% too narrow, by our tests."], "caution": "Some of these results are doubtful; see the notes after them.", "structure": {"cell": {"a": 8.618, "b": 5.17, "c": 5.468, "beta": 124.58}, "sites": [["Sb", "4a", 0, 0.2185, 0], ["O", "4a", 0.0665, 0.0781, 0.7489], ["O", "4a", 0.2403, 0.3804, 0.2622], ["F", "4a", 0.4315, 0.0559, 0.7495]], "relaxed_in": "r²SCAN", "starting_structure": "a calculated one from the Materials Project"}, "values": {"gap_slope_with_pressure_meV_per_GPa": 64.5, "gap_slope_with_log_volume_eV": -4.3, "least_direct_gap_slope_with_log_volume_eV": null, "hydrostatic_bulk_modulus_GPa": 66.7}, "ground_state": {"method": "r²SCAN", "program": "dft", "energy_above_hull_meV_per_atom": 24, "band_gap_eV": 2.19, "band_gap_with_spin_orbit_eV": 2.19, "magnetic_order": "none"}, "notes_on_the_results": {"notes": ["With 2% less and more volume (steps of 0.02 in ln V), and the shape and atoms relaxed, the pressure changes by +1.40 and −1.27 GPa, which is a bulk modulus of 66.7 GPa. Each 1% of volume changes a by 0.48%, b by 0.49% and c by 0.20%, and the angles too.", "The r²SCAN gap changes by +84 meV when squeezed and by −88 meV when stretched, so dE/d ln V is −4.30 eV and dE/dP is 64.5 meV per GPa.", "The least direct gap changes by +80 meV when squeezed and by −96 meV when stretched. Those make no single slope. The squeezed side alone gives a dE/d ln V of −3.99 eV and the stretched side −4.79, and neither counts as a result.", "The remaining notes are on the crystal's structure and ground state.", "The crystal lies 24 meV per atom above another structure of this formula, one from our own calculations in space group P2_1/c, whose strongest bonds, judged by their lengths, form layers."]}, "run_times": {"this_property": ["r²SCAN relaxation in a fixed cell, 7 runs (8 atoms, 392 k-points): from 8 s (3 steps) to 17 s (5 steps) on 16 vCPUs (AMD EPYC), summing to 89 s.", "r²SCAN single point with band energies, 3 runs (8 atoms, 100 k-points, bands at 79 k-points): 12 to 14 s each on 4 vCPUs (AMD EPYC), summing to 39 s.", "Together these used 26 vCPU-minutes."]}}